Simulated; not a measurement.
{"formula": "CdSe2O5", "space_group": "C2/c", "property": "refractive index and optical absorption", "method": {"name": "r²SCAN by independent particles, moved to HSE06's gap, without excitons, local fields, phonons or spin–orbit coupling", "program": "dft", "known_error": "In our tests on 54 crystals with direct gaps over 1.2 eV, it missed the refractive index measured below the gap by 3% on average, while Abbe numbers were about a quarter too high, and absorption near the edge was often only half the measured."}, "notes": ["Local fields, which are strong in a molecule or a molecular ion, would lower the index most along its bonds, and can halve the birefringence.", "Coordinates of k are in the reciprocal axes of the conventional cell.", "The remaining notes are on the crystal's structure and ground state.", "The gap in r²SCAN is typically 20 to 30% too narrow, by our tests."], "values": {"refractive_index_at_long_wavelengths": 1.91, "electronic_permittivity": 3.65, "refractive_index_at_589_nm": 1.95, "refractive_index_at_589_nm_by_polarisation": {"perpendicular to the ab plane": 1.8, "along b": 2.0, "along a": 2.05}, "birefringence_at_long_wavelengths": 0.224, "birefringence_at_589_nm": 0.254, "abbe_number": 28, "onset_of_direct_absorption_at_1_per_μm_eV": 4.8, "onset_above_band_gap_eV": 0.23, "onset_of_direct_absorption_at_10_per_μm_eV": 4.86, "direct_absorption_at_589_nm_per_μm": 0, "efficiency_of_an_ideal_solar_cell_0.5_μm_thick_by_direct_absorption_percent": 0.0}, "structure": {"cell": {"a": 8.116, "b": 11.36, "c": 6.063, "beta": 119.63}, "sites": [["Cd", "4e", 0, 0.0869, 0.25], ["Se", "8f", 0.1449, 0.3576, 0.1197], ["O", "4e", 0, 0.4149, 0.25], ["O", "8f", 0.1596, 0.0657, 0.6826], ["O", "8f", 0.2002, 0.2212, 0.2302]], "relaxed_in": "r²SCAN", "starting_structure": "a measured one from the Crystallography Open Database"}, "ground_state": {"method": "r²SCAN", "program": "dft", "energy_above_hull_meV_per_atom": 0, "magnetic_order": "none"}, "notes_on_the_results": {"notes": ["Every transition is moved up by 0.96 eV, which makes the least direct gap 4.70 eV, as in HSE06. The band gap in HSE06 is 4.56 eV, and without phonons nothing is absorbed between the two.", "The transition across r²SCAN's least direct gap, at a point near k = (0.29, 0, 0.15), is forbidden or nearly so: its Kane energy 2|p|²/m is under 0.01 eV. The first transition at that point whose mean Kane energy is 1 eV or more lies 1.18 eV higher.", "The polarisations' onsets lie close together: their spread, from where one reaches 1 per μm to where all do, is 0.06 eV.", "Up to 12 eV, the mean ε₂, smoothed, has 5 peaks, of which the lowest in energy and the most prominent are 2.6 at 5.1 eV, 3.6 at 6.6 eV, 3.7 at 7.6 eV and 3.9 at 8.6 eV.", "The onsets share the error of HSE06's gap. In our tests on crystals other than halides to which it gave 4 to 6 eV, HSE06 missed 14 measured band gaps by 0.4 eV on average, nearly always too narrow, and 28 edges of absorption by as much, either way."]}, "run_times": {"this_property": ["HSE06 single point with band energies (16 atoms, 3×3×3 k-mesh, bands at 8 k-points): 30 s on 16 vCPUs (AMD EPYC).", "r²SCAN single point with independent-particle optics, 2 runs (16 atoms, 80 k-points): 37 s (1 k-point for the optics, 29 empty bands) and 6.0 min (51 empty bands) on 4 vCPUs.", "Together these used 34 vCPU-minutes."]}}